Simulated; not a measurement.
{"formula": "NiSiF6", "space_group": "R-3", "property": "magnetic ordering temperature, exchange couplings and magnons", "method": {"name": "r²SCAN+U (U = 2.4 eV on Ni) fit to collinear orders' energies, with a classical Monte Carlo", "program": "The DFT code and UppASD 6.0.2", "known_error": "On oxides and fluorides with a U it was mostly too low, and came within a quarter of the measured ordering temperature for 7 of 9 in our first test but only 1 of 11 in a second, where it gave 0.1 to 2 times the measured one, and it was far too high for a ferromagnetic iodide."}, "notes": ["These values belong to the calculated collinear order, which may well not be the real one, and another order would have others.", "The couplings are from the energies of collinear orders, with the relaxed crystal held. 20 runs were made, in cells of up to 32 atoms. The k-meshes have 25 to 60 points.", "The model leaves out anisotropy, which can hold a collinear order against a small gain.", "The Curie–Weiss temperature is much rougher than an ordering temperature, and can have the wrong sign where couplings compete.", "A coupling's neighbours are the number of such pairs that an atom of its first site has, on average.", "With the same couplings, quantum spins S would have mean-field and Curie–Weiss temperatures (S + 1)/S times as large as these classical ones.", "With a U the couplings and magnons may still be too strong. Classical spins order too low, which can hide that in the temperature.", "The remaining notes are on the crystal's structure and ground state.", "In our tests on five chlorides and bromides, the gap in r²SCAN with a U was up to 1.5 eV too narrow. We have tested no fluoride, whose gap may be several eV too narrow.", "r²SCAN+U can choose the wrong magnetic order, or give one to a crystal that really has none."], "caution": "Some of these results are doubtful; see the notes after them.", "values": {"curie_temperature_K": null, "mean_field_temperature_K": null, "curie_weiss_temperature_K": -0.45, "model_keeps_the_order": false, "magnon_bandwidth_meV": null, "mean_spins_with_what_they_induce_μB": {"Ni": 2.0}, "chief_couplings": [{"pair": "Ni–Ni", "distance_Å": 4.83, "neighbours": 6, "J_meV": 0.02}, {"pair": "Ni–Ni", "distance_Å": 5.1, "neighbours": 6, "J_meV": -0.04}, {"pair": "Ni–Ni", "distance_Å": 8.36, "neighbours": 6, "J_meV": 0.0}, {"pair": "Ni–Ni", "distance_Å": 8.99, "neighbours": 6, "J_meV": 0.0}]}, "structure": {"cell": {"a": 4.828, "c": 12.817}, "sites": [["Ni", "3a", 0, 0, 0], ["Si", "3b", 0, 0, 0.5], ["F", "18f", 0.0329, 0.397, 0.2428]], "relaxed_in": "r²SCAN+U (U = 2.4 eV on Ni)", "starting_structure": "a calculated one from the Alexandria database"}, "ground_state": {"method": "r²SCAN+U", "program": "dft", "energy_above_hull_meV_per_atom": 0, "magnetic_order": "ferromagnetic", "kind_of_order_is_decided_in_this_method": false}, "notes_on_the_results": {"notes": ["They are fitted to E = −Σ J e·e over pairs of unit vectors, so a positive J favours parallel spins. There are 7 couplings, out to 9.0 Å, which take in those of longer bonds. Of the couplings, 3 are too small to tell from none, and taken as none. The fit misses the energies by 0.00 meV per spin, where those energies span 0.24 meV per spin. One of the orders lies 0.24 meV per spin below the calculated order.", "All of one atom's couplings add up to: Ni −0.12 meV.", "Cooled in UppASD, the model ends in another collinear order, 0.24 meV per spin below this order. In that state the Ni–Ni pairs at 5.10 Å that are parallel in this order have a mean cosine of −1.00.", "In a classical Monte Carlo (UppASD) the cooled state orders at 1.1 K, against 1.4 K in mean field. Since that state isn't the collinear order that was calculated, neither of its temperatures is given as a value.", "The remaining notes are on the crystal's structure and ground state.", "The magnetic order is undecided, since the lowest states are too close to rank with confidence.", "The gap depends on the order: in r²SCAN+U and on the same k-points, another state, with opposed spins and no net moment, has a gap that is 0.18 eV wider."]}, "run_times": {"this_property": ["r²SCAN+U single point, 4 runs (spin-polarised): from 7 s (16 atoms, 50 k-points) to 11 s (32 atoms, 25 k-points) on 4 vCPUs (AMD EPYC), summing to 36 s.", "r²SCAN+U single point, 16 runs (spin-polarised): from 4 s (16 atoms, 60 k-points) to 21 s (32 atoms, 36 k-points) on 16 vCPUs (AMD EPYC), summing to 3.3 min.", "UppASD, classical Heisenberg Monte Carlo temperature scan with the model's ground state (1 spin and 12 couplings per cell, supercells of some thousands of spins): 27 s on 16 vCPUs (AMD EPYC).", "Together these used 63 vCPU-minutes."]}}